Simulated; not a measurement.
{"formula": "Mg2ScUN4", "space_group": "P2/m", "property": "electric field gradients and quadrupole couplings", "method": {"name": "r²SCAN", "program": "dft", "known_error": "In our tests on 74 crystals, none a known magnet or with a U, 83 quadrupole couplings lay typically 10% from the measured ones, but small ones can be far off, and in four salts with nearly degenerate d orbitals Fe's Mössbauer splittings were mostly 1.6 to 3 times too large."}, "notes": ["The gradients are for atoms at rest. Vzz is the tensor's principal value of largest size. A coupling is the size of eQVzz/h, for the isotope's tabulated quadrupole moment Q (Stone, IAEA, INDC(NDS)-0833, 2021). A site's number counts its element's sites in the structure's order.", "Spin–orbit coupling is left out, which can move the gradients at and beside U. In our tests it moved some heavy elements' by next to nothing, and Bi's in Bi₂Se₃ by over half.", "The gradients are those of the magnetic state, whose order, uneven filling of the orbitals or slight distortion can give a site a gradient or an asymmetry that the structure's symmetry forbids. Where it makes a site's atoms differ, the largest is given. An NQR line leaves out the hyperfine field of that order, which would split it.", "The remaining notes are on the crystal's structure and ground state.", "A partly filled 5f shell has several states in r²SCAN, and a calculation can end in one that is up to 0.1 eV per atom above the lowest, with another gap and another ranking of the magnetic orders. In our tests against measurement, r²SCAN bound U₂N₃ too strongly, by 0.12 to 0.15 eV per atom, though it had UN's formation energy right.", "The ground state's moments on uranium are the spins alone, without the orbital moments that spin–orbit coupling brings. The real moments on uranium, and their order, may be quite different, or they may vanish.", "r²SCAN puts the filled 5f levels of uranium too high and the empty ones too low, so the real gap may be much wider than r²SCAN's.", "With spin–orbit coupling a gap in r²SCAN is usually too narrow, so it needn't be nearer the real one than the gap without.", "r²SCAN can choose the wrong magnetic order, or give one to a crystal that really has none."], "structure": {"cell": {"a": 5.447, "b": 3.325, "c": 5.613, "beta": 108.64}, "sites": [["Mg", "1a", 0, 0, 0], ["Mg", "1f", 0, 0.5, 0.5], ["Sc", "1e", 0.5, 0.5, 0], ["U", "1g", 0.5, 0, 0.5], ["N", "2m", 0.2663, 0, 0.7495], ["N", "2n", 0.2562, 0.5, 0.2511]], "relaxed_in": "r²SCAN", "starting_structure": "a calculated one from the Alexandria database"}, "values": {"sites": {"Mg1": {"Vzz_1e21_V_per_m2": -0.24, "asymmetry": 0.59, "isotope": "25Mg", "quadrupole_coupling_size_MHz": 1.14, "highest_NQR_line_MHz": 0.324}, "Mg2": {"Vzz_1e21_V_per_m2": -0.69, "asymmetry": 0.12, "isotope": "25Mg", "quadrupole_coupling_size_MHz": 3.33, "highest_NQR_line_MHz": 0.997}, "Sc": {"Vzz_1e21_V_per_m2": -2.16, "asymmetry": 0.69, "Vzz_axis": "at 16° to its shortest bond (to N)", "isotope": "45Sc", "quadrupole_coupling_size_MHz": 11.5, "highest_NQR_line_MHz": 2.34}, "U": {"Vzz_1e21_V_per_m2": null}, "N1": {"Vzz_1e21_V_per_m2": -1.23, "asymmetry": 0.1, "isotope": "14N", "quadrupole_coupling_size_MHz": 0.607, "highest_NQR_line_MHz": 0.47}, "N2": {"Vzz_1e21_V_per_m2": -0.64, "asymmetry": 0.55, "isotope": "14N", "quadrupole_coupling_size_MHz": 0.316, "highest_NQR_line_MHz": 0.28}}}, "ground_state": {"method": "r²SCAN", "program": "dft", "energy_above_hull_meV_per_atom": 31, "magnetic_order": "antiferromagnetic"}, "notes_on_the_results": {"notes": ["In 10²¹ V/m², Vzz comes out as +23.7 (asymmetry 0.46) at U. That isn't given as a value, since the f shell may be partly filled, and this calculation can't be relied on for which of its orbitals are filled."]}, "run_times": {"this_property": ["r²SCAN single point with electric field gradients (16 atoms, 192 k-points, spin-polarised): 24 s on 16 vCPUs (Intel Xeon)."]}}